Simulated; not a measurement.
{"formula": "Y2N", "space_group": "P-3m1", "property": "relaxed structure and formation energy", "method": {"name": "r²SCAN+rVV10", "program": "dft", "known_error": "On layered crystals in our tests, it missed measured formation enthalpies by 0.08 eV per atom and volumes by 1.9% on average. Its competing phases and elements may have used any of our builds. Put on one zero, their energies agreed within 0.13 meV per atom in nine of ten, but about one magnetic run in fifty ended in another state."}, "notes": ["A learned potential took the relaxation's first steps, and DFT finished it. No distortion of lower symmetry was looked for, except any that an order of spins or orbitals brings, so the crystal may be unstable against one.", "The hull is built from a list of measured and predicted phases of these elements, in the same method. Most of those were relaxed by a learned potential and then loosely by DFT, which in a few left the potential's cell as it was.", "In our tests the cohesive energies of 22 transition metals missed by 0.4 eV per atom on average, and a compound carries its elements' errors in proportion.", "The states at the Fermi level are averaged over about 0.1 eV."], "caution": "Some of these results are doubtful; see the notes after them.", "values": {"formation_energy_eV_per_atom": -1.292, "energy_above_hull_meV_per_atom": 65, "cohesive_energy_eV_per_atom": 5.79, "band_gap_eV": 0.0, "states_at_fermi_level_per_eV_per_atom": 0.42, "unenhanced_sommerfeld_coefficient_mJ_per_K2_per_mol_of_atoms": 0.99, "density_g_per_cm3": 5.07, "volume_Å3_per_atom": 20.92, "magnetic_order": "antiferromagnetic", "kind_of_order_is_decided_in_this_method": true, "net_moment_μB_per_formula_unit": 0.0, "dimensions_of_bonding": 2, "is_polar": false, "nearest_neighbours_Å": {"Y–N": 2.42}, "neighbours": {"Y": "3 N at 2.42 Å and 9 Y (3 at 3.34 and 6 at 3.51 Å)", "N": "6 Y at 2.42 Å [NY₆ octahedron]"}, "lowest_mixture_of_other_formulas": [{"formula": "YN", "space_group": "Fm-3m", "share_of_atoms": 0.667, "formation_energy_eV_per_atom": -2.035, "structure_is_from": "the Materials Project"}, {"formula": "Y", "share_of_atoms": 0.333}], "energy_above_that_mixture_meV_per_atom": 65}, "structure": {"cell": {"a": 3.508, "c": 5.889}, "sites": [["Y", "2d", "1/3", "2/3", 0.2257], ["N", "1a", 0, 0, 0]], "relaxed_in": "r²SCAN+rVV10", "before_relaxation": {"source": "a calculated one from the Alexandria database", "space_group": "P-3m1", "cell": {"a": 3.516, "c": 5.971}, "sites": [["Y", "2d", "1/3", "2/3", 0.2246], ["N", "1a", 0, 0, 0]]}}, "notes_on_the_results": {"notes": ["Through its 3 N, Y shares edges with 3 Y, and corners with 9 Y (Y–N–Y 93 to 180°).", "The strongest bonds, judged by their lengths, form layers, and the shortest contact between those is Y–Y at 3.81 Å.", "The formation energy is relative to hcp Y (ferromagnetic in r²SCAN+rVV10, unlike the real metal; the moments lower that metal by about 40 meV per Y atom) and N₂ molecules.", "Another structure of this formula, one from OQMD in space group R-3m, lies 16 meV per atom above the crystal.", "Only some starts reach its moments, and DFT often gives such a metal moments that the real one lacks, so this one's may not be real."]}, "run_times": {"relaxation_and_ground_state": ["The learned potential PET-MAD, first guess at the structure, which DFT may not use (3 atoms): 14 s on 4 vCPUs (AMD EPYC).", "r²SCAN+rVV10 single point, 9 runs: from 5 s (3 atoms, 847 k-points, light settings) to 10 s (6 atoms, 450 k-points, spin-polarised, light settings) on 4 vCPUs (AMD EPYC), summing to 70 s.", "r²SCAN+rVV10 single point, 3 runs (6 atoms, spin-polarised): from 7 s (960 k-points) to 9 s (486 k-points, light settings) on 16 vCPUs (AMD EPYC), summing to 25 s.", "r²SCAN+rVV10 relaxation, 4 runs: from 8 s (3 atoms, 756 k-points, spin-polarised, 5 steps) to 31 s (3 atoms, 3,600 k-points, spin-polarised, 4 steps) on 16 vCPUs (AMD EPYC), summing to 63 s.", "r²SCAN+rVV10 relaxation (3 atoms, 756 k-points, 6 steps): 9 s on 4 vCPUs (AMD EPYC).", "r²SCAN+rVV10 single point with band energies (6 atoms, 960 k-points, bands at 182 k-points, spin-polarised): 12 s on 16 vCPUs (AMD EPYC).", "Together these used 33 vCPU-minutes."]}}